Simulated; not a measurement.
{"formula": "La7Y5", "space_group": "C2/m", "property": "a calculation that gave no result", "of": {"calculation": "the analysis of the shells"}, "method": {"name": "the analysis of the shells, for the crystal as relaxed in r²SCAN", "program": "dft"}, "notes": ["The remaining notes are on the crystal's structure and ground state.", "r²SCAN can give a metal moments that are too large, or that the real one lacks, and can choose the wrong order."], "structure": {"cell": {"a": 19.403, "b": 3.737, "c": 13.606, "beta": 118.14}, "sites": [["La", "2a", 0, 0, 0], ["La", "4i", 0.1397, 0, 0.7519], ["La", "4i", 0.1674, 0, 0.5035], ["La", "4i", 0.4722, 0, 0.7492], ["Y", "2d", 0, 0.5, 0.5], ["Y", "4i", 0.1922, 0, 0.2462], ["Y", "4i", 0.3311, 0, 0.9974]], "relaxed_in": "r²SCAN", "starting_structure": "a calculated one from the Alexandria database"}, "ground_state": {"method": "r²SCAN", "program": "dft", "energy_above_hull_meV_per_atom": 21, "magnetic_order": "antiferromagnetic"}, "notes_on_the_results": {"notes": ["The DFT code has no result, since this run didn't finish."]}, "run_times": {"this_calculation": ["r²SCAN single point with density of states, 2 runs (24 atoms, 10×10×10 k-mesh, 18×18×18 k-mesh for the density of states, spin-polarised): 2.6 to 3.0 h each on 32 vCPUs (Intel Xeon).", "r²SCAN single point with density of states, out of memory (24 atoms, 15×15×15 k-mesh, 18×18×18 k-mesh for the density of states, spin-polarised): 33 s on 16 vCPUs (AMD EPYC).", "Together these used 180 vCPU-hours."]}}